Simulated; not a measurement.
{"material": "amorphous SiO₂/largely crystalline HfO₂ with an oxide layer of 50% Ga and 50% Mo", "family": "dipole layers between amorphous silica and largely crystalline hafnia", "design": {"dopant": "Ga", "codopant": "Mo", "share": 50}, "added_cations_1e14_per_cm2": {"Ga": 3.63, "Mo": 3.63}, "method": "Learned potentials made this structure. NEP89 quenched the two films, and PET-MAD relaxed them, and then, with every mass set to 25 u, melted the middle of the stack at 5000 K, held it at 3200 K for 4.5 ps, cooled it to 1400 K in 9 ps and then to 100 K, and relaxed it. r²SCAN at 500 eV (PAW, Γ point, dipole correction) then relaxed it for up to 12 steps, towards 0.12 eV/Å. Atoms tagged 0 stayed where the potentials put them, and those tagged 2 moved as one body. The undoped stacks' and crystalline oxides' values were calculated beforehand in the DFT code, with the same PAW files. A threshold shift is the vacuum step of a blank, which is the same stack with a layer of HfO₂, less this stack's.", "check_against_measurements": "This method missed its check: for six elements, differences between mean shifts were 0.32 V off, where 0.25 was allowed and predicting no change gives 0.44. That supports a large change's direction, and not its size. The other quantities are unchecked. No measured shift was compared for Ga. No measured shift was compared for Mo.", "limits": "There is no silicon channel, gate metal or fixed charge, and the layer was put at the interface by hand. The potentials have no explicit long-range electrostatics. PET-MAD's energies favour large dipoles more than r²SCAN's do, so it probably exaggerates differences between layers. The slab's free faces can set its gap. The melt's height is fixed by an assumed volume for each oxide, which the added thickness mostly repeats.", "note": "This is one small glass. Its step scatters from glass to glass by 0.6 to 1.2 V, depending on the layer, so only the mean of many is a prediction. A state's shares are as the DFT code divides it among the atoms, and another division would give other shares.", "zero_of_the_shifts": "The blank only adds HfO₂ to HfO₂, which should shift nothing, yet its vacuum step lies 0.26 ± 0.05 V from that of the stack with no layer, for an unknown cause. So the zero of these shifts is unsure by about that much, and those from the blank were mostly more negative than the measured ones.", "threshold_shift_of_all_cells_V": {"mean": -0.004, "standard_error": 0.075, "cells": 128, "mean_from_the_stack_with_no_layer": 0.261}, "r2SCAN": {"vacuum_step_hafnia_less_silica_eV": -2.035, "slab_gap_eV": 3.411, "highest_filled_state_shares": {"Si": 0.03, "O": 0.95, "Hf": 0.0, "Mo": 0.0, "Ga": 0.02}, "lowest_empty_state_shares": {"Si": 0.0, "O": 0.36, "Hf": 0.08, "Mo": 0.53, "Ga": 0.03}, "threshold_shift_V": -0.047, "largest_force_left_eV_per_angstrom": 0.054, "dopants": {"Ga": {"effective_coordination_number": 4.31, "oxygen_bond_angstrom": 1.877, "share_of_its_oxygens_on_Si": 0.35, "share_of_its_oxygens_on_Hf": 0.41}, "Mo": {"effective_coordination_number": 3.92, "oxygen_bond_angstrom": 1.774, "share_of_its_oxygens_on_Si": 0.18, "share_of_its_oxygens_on_Hf": 0.35}}, "Si_O_Si_bridges": 43, "oxygens_on_one_Si": 10, "O_O_bonds": 0}, "structure_from_the_learned_potentials": {"cell_angstrom": [10.5, 10.5, 30.0], "elements": "Si Si Si O O Si O Si O O O O O Si O Si O Si O O O Si O O Si O O O O O Si Si Si O Si Si O Si O O O O Si O Si O O O O O Si Si O O O Si Si O O O Si O O Si O O O O O O O O Hf O O O Hf O O O O O O O O O O O Hf Hf O O O O Hf O Hf Hf Hf Hf Hf O O O O Hf O Hf O Hf Hf O O O O Hf O O Hf O Hf Hf Hf O O Hf Hf O Hf Hf O O O O Hf O O O O O O O O O Mo O O Ga O Ga O O Mo O O O O Mo O O Ga O O O Mo O O O Ga O", "tags": "10000010011110101010001000001111110011000001101000111111111011110110100012221221221222211111122111212121121212221121112221122111221221211122122111111111111111111111111111", "positions_angstrom": [[4.912, 6.631, 11.827], [4.351, 6.326, 8.949], [2.448, 8.462, 8.101], [2.838, 4.144, 6.26], [7.627, 9.33, 5.403], [5.653, 1.527, 7.85], [5.196, 0.692, 9.126], [7.677, 0.293, 6.097], [6.146, 0.677, 6.531], [7.241, 9.128, 14.071], [8.034, 7.353, 12.485], [3.966, 6.508, 10.506], [5.545, 8.105, 12.143], [7.079, 5.138, 6.203], [9.959, 2.641, 12.514], [1.261, 4.443, 6.51], [1.705, 3.908, 10.554], [0.442, 7.311, 6.451], [3.719, 10.298, 11.136], [1.574, 8.473, 6.717], [0.241, 3.421, 5.709], [9.214, 2.897, 6.026], [8.713, 4.917, 12.129], [8.537, 1.519, 5.366], [8.112, 7.9, 6.033], [5.745, 7.101, 8.791], [7.882, 7.853, 7.654], [10.353, 6.924, 7.902], [9.65, 3.689, 10.078], [7.548, 9.659, 11.349], [0.088, 7.518, 9.418], [9.009, 10.019, 10.717], [7.775, 6.074, 11.557], [0.297, 6.094, 10.201], [7.291, 6.694, 8.643], [4.309, 4.074, 6.939], [3.212, 0.923, 14.102], [0.205, 1.217, 12.574], [3.362, 9.729, 8.449], [4.557, 2.524, 7.251], [8.149, 4.062, 5.641], [8.451, 0.153, 7.515], [8.473, 1.536, 8.383], [9.576, 8.662, 10.004], [3.718, 0.297, 9.617], [7.405, 5.312, 7.795], [1.474, 8.343, 9.387], [3.285, 7.091, 8.015], [7.002, 2.208, 8.453], [9.685, 7.836, 5.598], [7.042, 8.652, 12.517], [8.962, 3.432, 11.542], [8.09, 6.469, 10.006], [4.057, 5.94, 13.001], [7.552, 2.637, 11.658], [6.705, 2.298, 13.028], [2.407, 2.503, 10.853], [8.976, 0.885, 9.806], [9.923, 10.44, 11.989], [4.376, 4.826, 8.374], [1.893, 0.76, 14.977], [6.209, 5.661, 11.541], [1.525, 1.445, 11.692], [0.494, 4.558, 9.676], [0.984, 4.418, 8.13], [2.827, 1.683, 9.521], [3.703, 2.758, 11.846], [9.368, 2.627, 7.623], [1.857, 1.953, 16.146], [7.318, 6.586, 5.468], [1.026, 5.926, 5.873], [5.529, 4.662, 6.013], [1.021, 9.781, 20.447], [3.782, 6.348, 22.811], [6.269, 1.102, 24.57], [3.782, 9.848, 22.813], [6.604, 2.863, 20.497], [6.312, 6.348, 22.613], [1.064, 6.344, 22.634], [5.193, 4.654, 20.924], [6.268, 4.6, 24.568], [3.47, 1.094, 24.631], [5.193, 1.179, 21.052], [8.709, 8.096, 24.634], [1.024, 4.595, 24.59], [6.269, 8.105, 24.563], [9.039, 2.841, 22.819], [2.832, 2.662, 18.975], [6.264, 9.85, 20.512], [3.613, 8.307, 19.228], [5.114, 7.999, 20.798], [10.486, 4.552, 21.065], [7.466, 6.964, 16.007], [6.311, 9.855, 22.609], [2.321, 6.345, 24.214], [8.047, 3.028, 19.068], [1.495, 6.309, 20.59], [9.269, 4.598, 19.503], [10.156, 1.093, 23.114], [9.228, 1.321, 19.059], [7.562, 9.846, 24.198], [2.378, 8.248, 20.848], [1.066, 9.846, 22.633], [0.139, 6.209, 19.112], [3.106, 6.377, 19.278], [2.321, 2.844, 24.213], [5.622, 5.705, 18.585], [10.154, 4.593, 23.116], [7.528, 8.283, 20.149], [7.562, 6.346, 24.201], [2.321, 9.845, 24.214], [9.038, 9.844, 22.817], [10.356, 8.033, 20.959], [7.576, 0.856, 20.171], [6.314, 2.844, 22.611], [1.394, 2.704, 20.482], [9.845, 3.72, 15.454], [7.666, 9.693, 16.769], [7.562, 2.842, 24.2], [3.469, 8.095, 24.63], [4.9, 4.598, 23.094], [0.92, 8.436, 16.602], [6.547, 6.275, 20.365], [1.066, 2.84, 22.632], [3.784, 2.847, 22.815], [9.283, 7.848, 19.183], [3.918, 4.448, 19.223], [5.04, 5.792, 15.746], [4.899, 8.099, 23.092], [4.901, 1.098, 23.094], [0.049, 2.934, 18.996], [1.025, 8.097, 24.591], [8.708, 4.592, 24.632], [1.758, 8.911, 18.477], [10.155, 8.096, 23.116], [8.08, 6.171, 18.881], [2.394, 0.774, 20.444], [9.901, 9.893, 19.081], [1.025, 1.097, 24.591], [8.711, 1.092, 24.632], [10.386, 1.147, 20.914], [9.039, 6.345, 22.822], [3.468, 4.597, 24.629], [4.753, 10.091, 19.122], [3.165, 3.256, 16.112], [4.674, 2.528, 16.279], [7.798, 2.081, 14.294], [4.208, 4.128, 13.083], [5.841, 3.55, 13.518], [4.111, 0.853, 12.555], [2.999, 3.937, 14.481], [2.063, 6.996, 15.815], [3.902, 7.198, 15.713], [9.9, 8.827, 15.078], [3.072, 4.6, 17.278], [4.31, 8.334, 14.547], [9.6, 7.898, 17.248], [8.199, 8.58, 15.611], [0.54, 0.933, 14.116], [5.264, 2.793, 19.067], [6.509, 5.685, 16.95], [7.734, 4.677, 20.888], [2.46, 4.468, 20.702], [1.863, 9.91, 15.81], [8.452, 2.86, 15.822], [4.253, 8.012, 17.256], [7.338, 4.063, 16.554], [5.878, 0.949, 12.836], [4.02, 1.306, 19.528], [8.947, 1.592, 16.992]]}, "structure_after_r2SCAN": {"cell_angstrom": [10.5, 10.5, 30.0], "elements": "Si Si Si O O Si O Si O O O O O Si O Si O Si O O O Si O O Si O O O O O Si Si Si O Si Si O Si O O O O Si O Si O O O O O Si Si O O O Si Si O O O Si O O Si O O O O O O O O Hf O O O Hf O O O O O O O O O O O Hf Hf O O O O Hf O Hf Hf Hf Hf Hf O O O O Hf O Hf O Hf Hf O O O O Hf O O Hf O Hf Hf Hf O O Hf Hf O Hf Hf O O O O Hf O O O O O O O O O Mo O O Ga O Ga O O Mo O O O O Mo O O Ga O O O Mo O O O Ga O", "tags": "10000010011110101010001000001111110011000001101000111111111011110110100012221221221222211111122111212121121212221121112221122111221221211122122111111111111111111111111111", "positions_angstrom": [[4.884, 6.605, 11.833], [4.351, 6.326, 8.949], [2.448, 8.462, 8.101], [2.838, 4.144, 6.26], [7.627, 9.33, 5.403], [5.653, 1.527, 7.85], [5.195, 0.703, 9.133], [7.677, 0.293, 6.097], [6.146, 0.677, 6.531], [7.094, 9.068, 14.128], [7.989, 7.332, 12.523], [3.952, 6.493, 10.504], [5.497, 8.084, 12.164], [7.079, 5.138, 6.203], [9.957, 2.636, 12.554], [1.261, 4.443, 6.51], [1.749, 3.914, 10.548], [0.442, 7.311, 6.451], [3.702, 10.25, 11.1], [1.574, 8.473, 6.717], [0.241, 3.421, 5.709], [9.214, 2.897, 6.026], [8.7, 4.912, 12.137], [8.537, 1.519, 5.366], [8.112, 7.9, 6.033], [5.745, 7.101, 8.791], [7.882, 7.853, 7.654], [10.353, 6.924, 7.902], [9.694, 3.68, 10.102], [7.545, 9.63, 11.394], [0.088, 7.519, 9.419], [8.994, 10.008, 10.732], [7.757, 6.067, 11.563], [0.317, 6.095, 10.2], [7.291, 6.694, 8.643], [4.309, 4.074, 6.939], [3.246, 0.629, 14.069], [0.209, 1.21, 12.581], [3.362, 9.729, 8.449], [4.557, 2.524, 7.251], [8.149, 4.062, 5.641], [8.451, 0.153, 7.515], [8.473, 1.536, 8.383], [9.57, 8.654, 10.019], [3.714, 0.292, 9.6], [7.405, 5.312, 7.795], [1.467, 8.351, 9.381], [3.285, 7.091, 8.015], [7.002, 2.208, 8.453], [9.685, 7.836, 5.598], [6.994, 8.63, 12.55], [8.983, 3.429, 11.554], [8.082, 6.471, 10.016], [4.028, 5.878, 12.989], [7.572, 2.629, 11.623], [6.696, 2.283, 12.968], [2.41, 2.483, 10.832], [8.955, 0.868, 9.809], [9.914, 10.444, 11.992], [4.376, 4.826, 8.374], [1.917, 0.489, 14.934], [6.19, 5.655, 11.537], [1.512, 1.451, 11.678], [0.525, 4.559, 9.681], [0.984, 4.418, 8.13], [2.805, 1.662, 9.497], [3.727, 2.685, 11.806], [9.368, 2.627, 7.623], [2.042, 1.622, 16.145], [7.318, 6.586, 5.468], [1.026, 5.926, 5.873], [5.529, 4.662, 6.013], [0.464, 9.442, 20.404], [3.197, 5.987, 22.765], [5.684, 0.74, 24.524], [3.197, 9.486, 22.767], [6.018, 2.51, 20.441], [5.726, 5.987, 22.568], [0.479, 5.983, 22.588], [4.631, 4.284, 20.896], [5.683, 4.238, 24.522], [2.884, 0.733, 24.585], [4.62, 0.828, 21.013], [8.124, 7.734, 24.588], [0.438, 4.233, 24.545], [5.684, 7.743, 24.518], [8.453, 2.48, 22.773], [2.27, 2.359, 19.039], [5.703, 9.495, 20.462], [3.065, 7.947, 19.19], [4.55, 7.64, 20.771], [9.883, 4.196, 21.004], [7.016, 6.909, 16.05], [5.726, 9.494, 22.564], [1.735, 5.984, 24.168], [7.476, 2.642, 19.05], [0.903, 5.972, 20.543], [8.696, 4.242, 19.404], [9.571, 0.731, 23.068], [8.666, 0.96, 19.004], [6.976, 9.485, 24.152], [1.798, 7.896, 20.797], [0.48, 9.485, 22.587], [-0.454, 5.862, 19.065], [2.489, 6.029, 19.194], [1.735, 2.482, 24.168], [5.098, 5.346, 18.6], [9.568, 4.231, 23.07], [6.966, 7.927, 20.034], [6.976, 5.984, 24.155], [1.735, 9.484, 24.168], [8.453, 9.482, 22.771], [9.766, 7.681, 20.886], [7.006, 0.477, 20.118], [5.728, 2.483, 22.565], [0.804, 2.391, 20.463], [9.846, 3.465, 15.577], [7.395, 9.515, 16.938], [6.976, 2.481, 24.154], [2.884, 7.734, 24.584], [4.315, 4.236, 23.049], [0.618, 8.198, 16.456], [5.985, 5.957, 20.322], [0.481, 2.478, 22.586], [3.199, 2.485, 22.769], [8.757, 7.527, 19.057], [3.356, 4.125, 19.217], [4.796, 5.489, 15.805], [4.314, 7.738, 23.046], [4.316, 0.736, 23.048], [-0.521, 2.593, 18.966], [0.44, 7.735, 24.545], [8.122, 4.231, 24.586], [1.287, 8.646, 18.399], [9.569, 7.734, 23.07], [7.507, 5.856, 18.69], [1.812, 0.434, 20.429], [9.376, 9.542, 19.025], [0.44, 0.736, 24.545], [8.126, 0.73, 24.587], [9.797, 0.797, 20.867], [8.454, 5.983, 22.776], [2.882, 4.235, 24.583], [4.175, 9.749, 19.109], [3.2, 3.035, 15.936], [4.785, 2.486, 16.091], [7.771, 2.057, 14.234], [4.196, 4.072, 13.023], [5.839, 3.538, 13.461], [4.115, 0.782, 12.513], [2.907, 3.735, 14.321], [1.825, 6.768, 15.717], [3.678, 6.922, 15.733], [9.623, 8.796, 15.141], [2.825, 4.226, 17.196], [4.217, 8.089, 14.659], [9.27, 7.56, 17.137], [7.916, 8.445, 15.721], [0.589, 0.87, 14.102], [4.696, 2.424, 19.01], [6.263, 5.488, 17.072], [7.178, 4.374, 20.779], [1.873, 4.163, 20.698], [1.717, 9.608, 15.706], [8.356, 2.735, 15.827], [3.953, 7.651, 17.333], [7.332, 3.996, 16.609], [5.878, 0.929, 12.784], [3.431, 0.959, 19.502], [8.64, 1.37, 16.942]]}, "run_times": ["melt and quench of 2 cells with the learned potential PET-MAD, 64 runs (170 atoms): 2,516 to 6,238 s each on 4 vCPUs (AMD EPYC, Intel Xeon).", "r²SCAN relaxation, 128 runs (170 atoms): 104 to 777 s each on 16 vCPUs (AMD EPYC, Intel Xeon).", "HSE06 single point, 4 runs (170 atoms): 717 to 987 s each on 16 vCPUs (AMD EPYC, Intel Xeon)."]}